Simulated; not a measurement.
{"formula": "RbK2CdF5", "space_group": "Immm", "property": "electric field gradients and quadrupole couplings", "method": {"name": "r²SCAN", "program": "dft", "known_error": "In our tests on 74 crystals, 83 quadrupole couplings of various elements lay typically 10% from the measured ones, and within 25% four times in five, though small ones can be far off."}, "notes": ["The gradients are for atoms at rest. Vzz is the tensor's principal value of largest size. A coupling is the size of eQVzz/h, for the isotope's tabulated quadrupole moment Q (Stone, IAEA, INDC(NDS)-0833, 2021). A site's number counts its element's sites in the structure's order.", "The remaining notes are on the crystal's structure and ground state.", "The gap of a halide in r²SCAN is typically 25 to 35% too narrow, by our tests."], "values": {"sites": {"Rb": {"Vzz_1e21_V_per_m2": 3.62, "asymmetry": 0.56, "isotope": "87Rb", "quadrupole_coupling_size_MHz": 11.7, "highest_NQR_line_MHz": 6.14}, "K": {"Vzz_1e21_V_per_m2": -2.15, "asymmetry": 0.43, "Vzz_axis": "along c (towards a neighbouring F)", "isotope": "39K", "quadrupole_coupling_size_MHz": 3.14, "highest_NQR_line_MHz": 1.62}, "Cd": {"Vzz_1e21_V_per_m2": 1.86, "asymmetry": 0.69}, "F1": {"Vzz_1e21_V_per_m2": 7.38, "asymmetry": 0.12}, "F2": {"Vzz_1e21_V_per_m2": 3.64, "asymmetry": 0.27}}}, "structure": {"cell": {"a": 4.318, "b": 6.257, "c": 12.578}, "sites": [["Rb", "2a", 0, 0, 0], ["K", "4j", 0.5, 0, 0.2882], ["Cd", "2c", 0.5, 0.5, 0], ["F", "2d", 0.5, 0, 0.5], ["F", "8l", 0, 0.2421, 0.3701]], "relaxed_in": "r²SCAN", "starting_structure": "a calculated one from the Alexandria database"}, "ground_state": {"method": "r²SCAN", "program": "dft", "energy_above_hull_meV_per_atom": 21, "magnetic_order": "none"}, "run_times": {"this_property": ["r²SCAN single point with electric field gradients (9 atoms, 240 k-points): 14 s on 4 vCPUs (Intel Xeon)."]}}